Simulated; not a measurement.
{"formula": "CsScPuBr6", "space_group": "P312", "property": "relaxed structure and formation energy", "method": {"name": "r²SCAN+U (U = 1 eV on Pu)", "program": "dft", "known_error": "On 18 oxides and halides of Np and Pu in our tests, each left out of the fit of its elements' energies, it missed measured formation enthalpies by 0.04 eV per atom on average, but, partly against estimated enthalpies, it put some halides 0.05 to 0.27 too low."}, "notes": ["A learned potential took the relaxation's first steps, and DFT finished it. No distortion of lower symmetry was looked for, except any that an order of spins or orbitals brings, so the crystal may be unstable against one.", "The values with spin–orbit coupling rest on a further run, with no atom moved and the spins started along c. All the others leave it out.", "The hull is built from a list of measured and predicted phases of these elements, in the same method. Most of those were relaxed by a learned potential and then loosely by DFT, which in a few left the potential's cell as it was.", "The energies of the metals with a U, and of O₂, F₂ and Cl₂, each have a shift that is fitted to measured formation enthalpies.", "The density takes Pu's mass number as 244.", "Our list of phases has no other structure of this formula, so none was compared.", "The moments on plutonium are the spins alone, without the orbital moment, which opposes the spin and is usually as large or larger. The real moments on plutonium, and their order, may be quite different, or they may vanish. With five 5f electrons plutonium's real moment is about 1 μB at most, and with six it is zero, so a larger spin here doesn't mean a larger real moment.", "Plutonium has no stable isotope, so this crystal is radioactive.", "The formation energy isn't corrected for spin–orbit coupling.", "In our tests on NpO₂ and PuO₂, the gap in r²SCAN+U was 0.9 to 1.4 eV too narrow (against the measured gaps in McCleskey et al., J. Appl. Phys. 113, 013515, 2013).", "r²SCAN+U can choose the wrong magnetic order, or give one to a crystal that really has none."], "caution": "Some of these results are doubtful; see the notes after them.", "structure": {"cell": {"a": 7.302, "c": 8.19}, "sites": [["Cs", "1a", 0, 0, 0], ["Sc", "1d", "1/3", "2/3", 0.5], ["Pu", "1f", "2/3", "1/3", 0.5], ["Br", "6l", 0.0283, 0.3763, 0.3047]], "relaxed_in": "r²SCAN+U (U = 1 eV on Pu)", "before_relaxation": {"source": "a calculated one from the Alexandria database", "space_group": "P312", "cell": {"a": 7.32, "c": 8.193}, "sites": [["Cs", "1a", 0, 0, 0], ["Sc", "1d", "1/3", "2/3", 0.5], ["Pu", "1f", "2/3", "1/3", 0.5], ["Br", "6l", 0.0259, 0.3795, 0.3033]]}}, "values": {"formation_energy_eV_per_atom": -1.981, "energy_above_hull_meV_per_atom": 19, "band_gap_eV": 0.4, "gap_is_direct": false, "least_direct_gap_eV": 0.44, "density_g_per_cm3": 3.96, "volume_Å3_per_atom": 42.02, "magnetic_order": "ferromagnetic", "kind_of_order_is_decided_in_this_method": false, "net_moment_μB_per_formula_unit": 6.0, "band_gap_with_spin_orbit_eV": 0.34, "dimensions_of_bonding": 3, "is_polar": false, "nearest_neighbours_Å": {"Sc–Br": 2.7, "Pu–Br": 2.97, "Cs–Br": 3.64}, "neighbours": {"Cs": "6 Br at 3.64 Å [CsBr₆ octahedron, angles 78 to 106°]", "Sc": "6 Br at 2.70 Å [ScBr₆ octahedron]", "Pu": "6 Br at 2.97 Å [PuBr₆ octahedron, angles 79 to 94°]", "Br": "1 Sc at 2.70 Å, 1 Pu at 2.97 Å and 1 Cs at 3.64 Å"}, "lowest_mixture_of_other_formulas": [{"formula": "Cs3Sc2Br9", "space_group": "P6_3/mmc", "share_of_atoms": 0.518, "formation_energy_eV_per_atom": -2.077, "structure_is_from": "the Materials Project"}, {"formula": "Pu3Br7", "space_group": "P6_3mc", "share_of_atoms": 0.37, "formation_energy_eV_per_atom": -1.959, "structure_is_from": "Alexandria"}, {"formula": "Sc2Br3", "space_group": "C2/m", "share_of_atoms": 0.062, "formation_energy_eV_per_atom": -1.63, "structure_is_from": "Alexandria"}, {"formula": "ScBr3", "space_group": "R-3", "share_of_atoms": 0.049, "formation_energy_eV_per_atom": -1.967, "structure_is_by_analogy": true}], "energy_above_that_mixture_meV_per_atom": 19}, "notes_on_the_results": {"notes": ["Through its 6 Br, Sc shares edges with 3 Pu. Through its 6 Br, Pu shares edges with 3 Sc. That count leaves out Cs.", "The formation energy is relative to bcc Cs, hcp Sc (ferromagnetic in r²SCAN, unlike the real metal; the moments lower that metal by about 40 meV per Sc atom), Pu's fitted energy and solid Br₂.", "The magnetic order is undecided, since the lowest states are too close to rank with confidence.", "An order of the f orbitals strains the crystal by up to 1.5% and shifts atoms by up to 0.07 Å, which is averaged out in the structure that is given. Before that averaging, Pu has 6 Br (2 at 2.95, 2 at 2.96 and 2 at 2.99 Å).", "Occupations of the f shells' natural orbitals, out of 1 for each spin, with U = 1 eV on Pu: Pu, majority 1.00, 0.99 × 4, 0.66, 0.03 and minority 0.02 × 3, 0.01 × 3, 0.00. These 5f orbitals are found without spin–orbit coupling, which would mix them, so the real states are combinations of them.", "The electrons with a U may settle in several states, and this is the lowest that a search found in this cell. The orbitals with a U have less symmetry than the starting structure, and the atoms were free to follow. An order of f orbitals can distort a crystal far more here than it really does.", "The band gap is indirect, from A to M. Both edges of the gap belong to the majority spin. The least direct gap within one spin lies at a point near k = (0.27, 0.27, 0.17). Here k is in the reciprocal axes of the conventional cell.", "Spin–orbit coupling changes the gap by at most a third, and on average narrows the direct gaps by under a third of the least one, so the bands are taken not to be inverted by it."]}, "run_times": {"relaxation_and_ground_state": ["The learned potential PET-OMat, first guess at the structure, which DFT may not use (9 atoms): 6 s on 4 vCPUs (AMD EPYC).", "r²SCAN+U single point, 13 runs (9 atoms, spin-polarised): from 69 s (18 k-points, light settings) to 9.7 min (48 k-points) on 4 vCPUs (Intel Xeon), summing to 60 min.", "r²SCAN+U single point, 7 runs (spin-polarised): from 2.3 min (18 atoms, 24 k-points, light settings) to 9.4 min (18 atoms, 32 k-points, light settings) on 16 vCPUs (Intel Xeon), summing to 37 min.", "r²SCAN+U search for the lowest filling of the orbitals, 3 runs (9 atoms, spin-polarised, light settings): from 3.5 min (8 k-points) to 5.6 min (2×2×2 k-mesh) on 4 vCPUs (Intel Xeon), summing to 13 min.", "r²SCAN+U relaxation, 7 runs (spin-polarised): from 97 s (9 atoms, 48 k-points, 3 steps) to 44 min (36 atoms, 36 k-points, 2 steps) on 16 vCPUs, summing to 81 min.", "r²SCAN+U relaxation, with its SCF unconverged (9 atoms, 5×5×5 k-mesh, spin-polarised): 3.2 min on 16 vCPUs (Intel Xeon).", "r²SCAN+U single point with band energies, 2 runs (9 atoms, 144 k-points, spin-polarised): 45 s (bands at 111 k-points) and 98 s (bands at 40 k-points) on 16 vCPUs.", "r²SCAN+U single point with band energies (9 atoms, 32 k-points, bands at 18 k-points, spin-polarised): 3.6 min on 4 vCPUs (Intel Xeon).", "r²SCAN+U+SOC single point with band energies, 2 runs (9 atoms, 32 k-points): 2.8 min (bands at 18 k-points) and 6.0 min (with a search for the band edges over many further k-points) on 16 vCPUs.", "Together these used 40 vCPU-hours."]}}